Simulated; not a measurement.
{"formula": "Gd2Pt", "space_group": "Pnma", "property": "electric field gradients and quadrupole couplings", "method": {"name": "r²SCAN", "program": "dft", "known_error": "These runs use the DFT code's usual PAW data, as the ground state did."}, "notes": ["The gradients are for atoms at rest. Vzz is the tensor's principal value of largest size. A coupling is the size of eQVzz/h, for the isotope's tabulated quadrupole moment Q (Stone, IAEA, INDC(NDS)-0833, 2021). A site's number counts its element's sites in the structure's order.", "Spin–orbit coupling is left out, which can move the gradients at and beside Gd and Pt. In our tests it moved some heavy elements' by next to nothing, and Bi's in Bi₂Se₃ by over half.", "The gradient at Gd1 and Gd2 is less sure than the known error says: in our tests on three metals, Gd's was 0.4 to 1.6 times the measured one.", "We haven't compared a gradient at Pt with measurement, so the known error doesn't cover it.", "The gradients are those of the magnetic state, whose order, uneven filling of the orbitals or slight distortion can give a site a gradient or an asymmetry that the structure's symmetry forbids. Where it makes a site's atoms differ, the largest is given. An NQR line leaves out the hyperfine field of that order, which would split it.", "The remaining notes are on the crystal's structure and ground state.", "r²SCAN can choose the wrong magnetic order in a metal."], "caution": "Some of these results are doubtful; see the notes after them.", "structure": {"cell": {"a": 7.17, "b": 4.851, "c": 8.87}, "sites": [["Gd", "4c", 0.0086, 0.25, 0.1671], ["Gd", "4c", 0.1453, 0.25, 0.5855], ["Pt", "4c", 0.2443, 0.25, 0.9079]], "relaxed_in": "r²SCAN", "starting_structure": "a measured one from the Crystallography Open Database"}, "values": {"sites": {"Gd1": {"Vzz_1e21_V_per_m2": -3.55, "asymmetry": 0.91, "isotope": "155Gd", "quadrupole_coupling_size_MHz": 109, "highest_NQR_line_MHz": 61.5}, "Gd2": {"Vzz_1e21_V_per_m2": -6.76, "asymmetry": 0.7, "isotope": "155Gd", "quadrupole_coupling_size_MHz": 208, "highest_NQR_line_MHz": 112}, "Pt": {"Vzz_1e21_V_per_m2": -14.2, "asymmetry": 0.64, "Vzz_axis": "along b"}}}, "ground_state": {"method": "r²SCAN", "program": "dft", "energy_above_hull_meV_per_atom": 10, "magnetic_order": "ferromagnetic", "kind_of_order_is_decided_in_this_method": false}, "notes_on_the_results": {"notes": ["By Löwdin's projections in the DFT code, Pt's d orbitals hold 8.93 electrons, and dxy + dx²−y² − (dxz + dyz)/2 − dz² is +0.02, with z along the axis of Vzz. These counts move charge from anions to cations, so they compare only between sites with like neighbours, and to about 0.03 electron. A positive imbalance makes Vzz more positive, but uneven p orbitals, which aren't counted, often outweigh it.", "The gradient at Pt is what is left of large parts that cancel.", "At Gd1 and Gd2, a coarser mesh of k-points may change the gradient by up to a quarter, or by 0.04 × 10²¹ V/m² where it is small.", "Where the asymmetry is near 1, Vzz's sign and axis say little.", "The remaining notes are on the crystal's structure and ground state.", "The magnetic order is undecided, since the lowest states are too close to rank with confidence."]}, "run_times": {"this_property": ["r²SCAN single point with electric field gradients (12 atoms, 630 k-points, spin-polarised): 9.1 min on 16 vCPUs (Intel Xeon).", "r²SCAN single point with electric field gradients on a coarser k-mesh as a check (12 atoms, 280 k-points, spin-polarised): 90 s on 16 vCPUs (Intel Xeon).", "r²SCAN single point (12 atoms, 320 k-points, spin-polarised): 90 s on 16 vCPUs (AMD EPYC).", "Together these used 3.2 vCPU-hours."]}}